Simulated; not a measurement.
{"formula": "AgCu2TeO6", "space_group": "C2/c", "property": "altermagnetism and spin splitting", "method": {"name": "r²SCAN+U (U = 3 eV on Cu)", "program": "dft", "known_error": "Its classing of a given order agreed with a second analysis for all 137 antiferromagnets in our tests, so it is as sure as the calculated order and structure."}, "notes": ["The values leave out spin–orbit coupling.", "The remaining notes are on the crystal's structure and ground state.", "r²SCAN+U can choose the wrong magnetic order, or give one to a crystal that really has none.", "Where Cu is beyond divalent, the gap and the moments can be false: r²SCAN with a U gave both to LaCuO₃, whose films are paramagnetic metals (Wang et al., arXiv:2504.07369, 2025)."], "caution": "The crystal's structure or ground state is in some doubt; see the notes after the results.", "values": {"is_altermagnet": false, "largest_spin_moment_within_a_sphere_μB": 0.69, "best_other_order_less_best_altermagnet_meV_per_magnetic_atom": -7.8}, "structure": {"cell": {"a": 10.521, "b": 8.244, "c": 6.708, "beta": 111.12}, "sites": [["Ag", "4e", 0, 0.1219, 0.25], ["Cu", "8f", 0.1891, 0.4489, 0.1174], ["Te", "4e", 0, 0.7355, 0.25], ["O", "8f", 0.0353, 0.3059, 0.0492], ["O", "8f", 0.1164, 0.0859, 0.7303], ["O", "8f", 0.1594, 0.4081, 0.8224]], "relaxed_in": "r²SCAN+U (U = 3 eV on Cu)", "starting_structure": "a calculated one from the Alexandria database"}, "ground_state": {"method": "r²SCAN+U", "program": "dft", "energy_above_hull_meV_per_atom": 102, "magnetic_order": "antiferromagnetic"}, "notes_on_the_results": {"notes": ["In the calculated order, spins are parallel out to 3.38 Å, and opposed in all of the Cu–Cu pairs at 3.46 Å and in all of the Ag–Cu pairs at 3.65 Å. The real crystal's pattern can be another.", "It isn't an altermagnet, since a translation takes one spin's atoms to the other's, which makes the two spins' bands the same at every k-point. Of the orders that were searched, the best altermagnet lies 7.8 meV per Ag or Cu atom higher. That compares the best order of each sort on the structure and k-points of the search's rougher runs, and so leaves out what each gains by relaxing.", "The remaining notes are on the crystal's structure and ground state.", "The crystal has moments on Ag, which has no U, and in our tests on such compounds the gap in r²SCAN+U was typically a third of HSE06's."]}}